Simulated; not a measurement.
{"formula": "CoO2", "space_group": "C2/m", "property": "surface energy and band edges", "of": {"face": "(0 0 1)", "termination": "O, with Co at 0.93 Å beneath it as cut"}, "method": {"name": "r²SCAN+U+rVV10 (U = 2.3 eV on Co) on a slab, with HSE06 for the band edges that are marked so", "program": "dft", "known_error": "Magnets with a gap are untested, and on ten faces of other crystals ionisation energies were on average 0.8 eV too low in r²SCAN and 0.4 eV off in HSE06, and up to 1.7 and 1.1 too low. No slab in those tests had a U."}, "notes": ["The slab was started in the crystal's magnetic order, and no other was tried at the face.", "Layers, chains or molecules can stay where the learned potential left them, with forces under the limit, so the outer atoms' moves are unsure.", "The moments are sizes, for each element's outermost atoms, however deep those lie. Each is within a sphere whose radius is about 0.4 of its atom's shortest bond, so a change in that bond at the face changes the value by that alone.", "The cut breaks no bond between nearest neighbours.", "In the slab's middle, the orbitals that have a U started from the crystal's own filling. Near its faces they went on from a thinner slab's, which had started from that too. The free atoms were slightly shaken. The outer ions' other fillings weren't searched, and one may lie lower.", "The slab is bare and stoichiometric. A learned potential (PET-OMat) chose its cut and starting positions, from which r²SCAN+U+rVV10 relaxed it, with its middle held. A reconstruction may have been missed.", "The remaining notes are on the crystal's structure and ground state.", "In our tests on oxides, the gap in r²SCAN with a U missed measured ones by 0.5 eV on average, and was about as often too wide as too narrow.", "r²SCAN+U+rVV10 can choose the wrong magnetic order, or give one to a crystal that really has none."], "caution": "Some of these results are doubtful; see the notes after them.", "structure": {"cell": {"a": 4.895, "b": 2.783, "c": 5.425, "beta": 126.36}, "sites": [["Co", "2a", 0, 0, 0], ["O", "4i", 0.4726, 0, 0.2129]], "relaxed_in": "r²SCAN+U+rVV10 (U = 2.3 eV on Co)", "starting_structure": "a calculated one from the Materials Project", "slab": {"atoms": 36, "thickness_A": 26.2, "surface_cell": {"a": 2.78, "b": 4.89, "gamma": 90.0}}}, "values": {"surface_energy_J_per_m2": 0.2, "cleavage_energy_meV_per_A2": 25.2, "ionisation_energy_eV": 8.52, "electron_affinity_eV": 7.17, "ionisation_energy_hse06_eV": 9.2, "electron_affinity_hse06_eV": 7.04, "gap_at_face_eV": 1.35, "tensile_surface_stress_averaged_over_directions_N_per_m": 0.2, "outer_atoms_move_out_from_slab_middle_A": {"O": 0.02}, "moment_within_spheres_of_topmost_atoms_μB": {"Co": 1.04}, "their_moment_within_spheres_in_the_crystal_μB": {"Co": 1.04}}, "ground_state": {"method": "r²SCAN+U+rVV10", "program": "dft", "energy_above_hull_meV_per_atom": 200, "magnetic_order": "antiferromagnetic"}, "notes_on_the_results": {"notes": ["In HSE06 the crystal and the slab may have their open shells in different states, so its band edges are less sure.", "The remaining notes are on the crystal's structure and ground state.", "The crystal's relaxation moved far from the starting structure.", "The crystal's structure is within 0.1 Å of space group R-3m.", "Another structure of this formula, one from our own calculations in space group Pnnm, lies 85 meV per atom below the crystal.", "Another structure of this formula, in space group C2/m, lies 52 meV per atom below the crystal."]}, "run_times": {"this_property": ["The learned potential PET-OMat, first guess at the structure, which DFT may not use (6 atoms): 10 s on 4 vCPUs (Intel Xeon).", "The learned potential PET-OMat, screening and relaxations of candidate slabs (at most 96 atoms, 13 faces): 1.9 min on 16 vCPUs (AMD EPYC).", "r²SCAN+U+rVV10 relaxation in a fixed cell, 3 runs (spin-polarised): from 15 s (6 atoms, 240 k-points, 5 steps) to 69 s (36 atoms, 24 k-points, cell with vacuum, 6 steps) on 16 vCPUs (AMD EPYC), summing to 2.0 min.", "r²SCAN+U+rVV10 single point (6 atoms, 240 k-points, spin-polarised): 14 s on 4 vCPUs (AMD EPYC).", "r²SCAN+U+rVV10 single point, 3 runs (spin-polarised, cell with vacuum): from 15 s (24 atoms, 15 k-points) to 55 s (36 atoms, 40 k-points) on 16 vCPUs (AMD EPYC), summing to 99 s.", "r²SCAN+U+rVV10 single point with band energies (36 atoms, 40 k-points, bands at 62 k-points, spin-polarised, cell with vacuum): 2.2 min on 16 vCPUs (AMD EPYC).", "r²SCAN+U+rVV10 single point with band energies (6 atoms, 128 k-points, bands at 1 k-point, spin-polarised): 9 s on 4 vCPUs (AMD EPYC).", "HSE06 single point with band energies (6 atoms, 128 k-points, bands at 9 k-points, spin-polarised): 15 s on 16 vCPUs (AMD EPYC).", "HSE06 single point (24 atoms, 15 k-points, spin-polarised, cell with vacuum): 34 min on 16 vCPUs (AMD EPYC).", "Together these used 11 vCPU-hours."]}}